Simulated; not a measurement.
{"material": "amorphous SiO₂/largely crystalline HfO₂ with an oxide layer of Ca", "family": "dipole layers between amorphous silica and largely crystalline hafnia", "design": {"dopant": "Ca", "codopant": null, "share": 50}, "added_cations_1e14_per_cm2": {"Ca": 7.26}, "method": "Learned potentials made this structure. NEP89 quenched the two films, and PET-MAD relaxed them, and then, with every mass set to 25 u, melted the middle of the stack at 5000 K, held it at 3200 K for 4.5 ps, cooled it to 1400 K in 9 ps and then to 100 K, and relaxed it. r²SCAN at 500 eV (PAW, Γ point, dipole correction) then relaxed it for up to 12 steps, towards 0.12 eV/Å. Atoms tagged 0 stayed where the potentials put them, and those tagged 2 moved as one body. The undoped stacks' and crystalline oxides' values were calculated beforehand in the DFT code, with the same PAW files. A threshold shift is the vacuum step of a blank, which is the same stack with a layer of HfO₂, less this stack's.", "check_against_measurements": "This method missed its check: for six elements, differences between mean shifts were 0.32 V off, where 0.25 was allowed and predicting no change gives 0.44. That supports a large change's direction, and not its size. The other quantities are unchecked. No measured shift was compared for Ca.", "limits": "There is no silicon channel, gate metal or fixed charge, and the layer was put at the interface by hand. The potentials have no explicit long-range electrostatics. PET-MAD's energies favour large dipoles more than r²SCAN's do, so it probably exaggerates differences between layers. The slab's free faces can set its gap. The melt's height is fixed by an assumed volume for each oxide, which the added thickness mostly repeats.", "note": "This is one small glass. Its step scatters from glass to glass by 0.6 to 1.2 V, depending on the layer, so only the mean of many is a prediction. A state's shares are as the DFT code divides it among the atoms, and another division would give other shares.", "zero_of_the_shifts": "The blank only adds HfO₂ to HfO₂, which should shift nothing, yet its vacuum step lies 0.26 ± 0.05 V from that of the stack with no layer, for an unknown cause. So the zero of these shifts is unsure by about that much, and those from the blank were mostly more negative than the measured ones.", "threshold_shift_of_all_cells_V": {"mean": -0.842, "standard_error": 0.079, "cells": 128, "mean_from_the_stack_with_no_layer": -0.578}, "r2SCAN": {"vacuum_step_hafnia_less_silica_eV": -0.848, "slab_gap_eV": 4.235, "highest_filled_state_shares": {"O": 0.94, "Si": 0.01, "Hf": 0.03, "Ca": 0.03}, "lowest_empty_state_shares": {"O": 0.39, "Si": 0.0, "Hf": 0.61, "Ca": 0.0}, "threshold_shift_V": 0.301, "largest_force_left_eV_per_angstrom": 0.11, "dopants": {"Ca": {"effective_coordination_number": 5.0, "oxygen_bond_angstrom": 2.347, "share_of_its_oxygens_on_Si": 0.63, "share_of_its_oxygens_on_Hf": 0.47}}, "Si_O_Si_bridges": 42, "oxygens_on_one_Si": 13, "O_O_bonds": 0}, "structure_from_the_learned_potentials": {"cell_angstrom": [10.5, 10.5, 29.0], "elements": "O O Si Si O O O O O Si O O O Si Si Si O O Si O Si O O Si O Si O Si O O O O O O O Si Si O Si O Si Si Si O O O Si Si O Si O O O O Si O O Si O O O O O O Si O O O O O Si O Hf O O O O Hf Hf Hf O O O O O Hf O Hf O Hf O O O O Hf Hf O O Hf O O O Hf Hf Hf O O O O Hf O O Hf O O Hf Hf O O O O O O O O Hf O Hf O O O O Hf O O O Hf Hf O Hf O O Hf O O Ca O Ca Ca Ca Ca O Ca O O O Ca O O Ca", "tags": "0101110001010011111010110011101101100000001000010100000110111011010100112212122211112121211122221212111212221122211211221221111211121221222112121111111111111111", "positions_angstrom": [[4.548, 9.423, 6.504], [0.41, 3.594, 15.734], [1.286, 8.733, 9.113], [2.44, 2.305, 9.636], [5.606, 2.424, 12.358], [3.592, 1.877, 10.836], [8.358, 1.677, 8.675], [8.595, 7.397, 7.968], [8.01, 4.345, 7.78], [4.684, 5.663, 10.385], [7.079, 8.586, 6.015], [2.023, 3.89, 9.366], [4.397, 6.359, 8.891], [4.321, 5.8, 7.395], [7.001, 9.284, 13.338], [1.458, 9.027, 12.16], [9.172, 9.121, 10.008], [7.868, 6.272, 13.172], [0.687, 3.822, 10.32], [0.946, 1.65, 8.657], [9.303, 7.646, 9.458], [2.76, 8.645, 8.426], [6.058, 1.425, 9.995], [3.625, 1.362, 15.981], [8.089, 6.135, 5.788], [7.242, 4.876, 6.435], [5.609, 10.035, 13.263], [5.144, 2.567, 10.867], [2.797, 9.515, 12.879], [6.336, 0.711, 5.533], [3.34, 5.901, 11.28], [1.966, 5.184, 13.52], [6.229, 2.314, 7.572], [9.673, 7.544, 14.748], [3.788, 3.531, 19.516], [0.662, 1.818, 7.046], [0.393, 9.435, 6.439], [3.767, 2.085, 8.506], [6.037, 2.273, 5.974], [2.039, 2.406, 6.47], [8.977, 3.139, 8.244], [6.831, 1.205, 8.572], [8.143, 7.052, 14.649], [0.237, 0.528, 6.14], [6.647, 10.227, 7.952], [4.456, 2.57, 5.834], [3.451, 2.866, 7.089], [9.618, 0.495, 13.203], [1.895, 8.942, 5.997], [1.904, 5.89, 12.095], [9.952, 2.892, 6.961], [6.951, 3.549, 5.463], [3.434, 4.455, 7.371], [9.718, 8.455, 5.845], [8.378, 7.651, 6.38], [5.048, 4.066, 10.229], [0.711, 5.067, 11.308], [3.227, 8.516, 6.852], [0.126, 9.734, 12.791], [1.343, 7.423, 12.19], [1.2, 2.37, 10.97], [3.613, 6.975, 6.524], [7.232, 8.472, 11.952], [5.975, 6.335, 11.137], [6.135, 9.835, 6.454], [9.76, 3.664, 9.565], [0.512, 7.299, 9.29], [10.367, 1.128, 14.511], [0.296, 9.447, 8.052], [5.799, 5.492, 6.829], [7.436, 6.864, 11.691], [1.531, 9.535, 10.537], [1.375, 0.093, 22.008], [5.21, 8.847, 21.528], [8.589, 5.002, 18.519], [0.007, 0.096, 23.48], [1.098, 7.14, 19.875], [9.212, 1.842, 23.108], [1.375, 7.093, 22.006], [9.212, 8.841, 23.11], [2.21, 7.58, 15.871], [7.914, 2.929, 15.954], [3.856, 0.081, 19.644], [9.115, 10.464, 19.447], [5.255, 7.096, 23.486], [7.451, 6.792, 18.003], [8.067, 0.092, 23.536], [4.741, 5.315, 19.352], [2.487, 1.843, 21.724], [10.36, 5.512, 19.306], [3.503, 5.492, 17.714], [4.982, 0.682, 15.518], [0.008, 7.095, 23.481], [8.067, 3.593, 23.535], [3.96, 8.841, 23.111], [6.624, 7.093, 22.012], [6.098, 5.234, 17.808], [10.46, 5.348, 21.523], [2.449, 0.003, 18.154], [7.735, 1.843, 21.724], [3.759, 8.924, 17.722], [8.959, 0.106, 16.64], [7.285, 3.559, 17.843], [1.375, 3.593, 22.007], [5.071, 8.823, 19.376], [8.066, 7.092, 23.537], [5.256, 0.094, 23.485], [7.736, 5.344, 21.723], [0.857, 1.547, 17.71], [4.926, 1.875, 19.425], [7.738, 8.842, 21.724], [5.256, 3.594, 23.487], [3.959, 5.342, 23.113], [3.627, 1.668, 17.638], [0.693, 3.634, 19.717], [3.96, 1.841, 23.113], [7.599, 0.137, 18.096], [6.371, 7.033, 19.81], [10.461, 8.847, 21.524], [5.209, 5.347, 21.529], [3.836, 7.179, 19.565], [0.007, 3.594, 23.479], [2.815, 3.594, 23.535], [6.68, 8.801, 17.897], [9.338, 1.532, 12.069], [10.377, 1.743, 19.441], [6.392, 3.499, 19.814], [6.624, 0.092, 22.013], [6.388, 0.065, 19.889], [8.872, 2.303, 18.288], [0.874, 5.748, 17.653], [2.815, 0.092, 23.535], [2.463, 7.164, 17.832], [10.46, 1.848, 21.522], [2.488, 8.843, 21.72], [1.175, 0.118, 19.892], [9.211, 5.342, 23.109], [6.624, 3.593, 22.012], [5.209, 1.848, 21.529], [9.728, 2.086, 16.248], [9.153, 7.409, 18.924], [2.814, 7.092, 23.534], [10.368, 8.862, 19.472], [2.487, 5.343, 21.722], [6.298, 1.727, 17.877], [9.977, 0.631, 10.188], [3.146, 2.711, 15.299], [1.531, 2.955, 13.823], [0.711, 5.918, 15.285], [2.231, 3.643, 17.454], [3.935, 9.064, 15.066], [2.48, 0.135, 15.988], [0.365, 9.316, 15.636], [8.549, 6.625, 10.525], [1.029, 8.977, 17.861], [7.805, 6.341, 16.058], [6.463, 1.729, 14.238], [8.165, 10.386, 13.692], [6.993, 8.247, 14.584], [4.384, 10.298, 11.53]]}, "structure_after_r2SCAN": {"cell_angstrom": [10.5, 10.5, 29.0], "elements": "O O Si Si O O O O O Si O O O Si Si Si O O Si O Si O O Si O Si O Si O O O O O O O Si Si O Si O Si Si Si O O O Si Si O Si O O O O Si O O Si O O O O O O Si O O O O O Si O Hf O O O O Hf Hf Hf O O O O O Hf O Hf O Hf O O O O Hf Hf O O Hf O O O Hf Hf Hf O O O O Hf O O Hf O O Hf Hf O O O O O O O O Hf O Hf O O O O Hf O O O Hf Hf O Hf O O Hf O O Ca O Ca Ca Ca Ca O Ca O O O Ca O O Ca", "tags": "0101110001010011111010110011101101100000001000010100000110111011010100112212122211112121211122221212111212221122211211221221111211121221222112121111111111111111", "positions_angstrom": [[4.548, 9.423, 6.504], [0.213, 3.502, 15.558], [1.286, 8.733, 9.113], [2.417, 2.299, 9.62], [5.539, 2.434, 12.33], [3.542, 1.833, 10.808], [8.358, 1.677, 8.675], [8.595, 7.397, 7.968], [8.01, 4.345, 7.78], [4.646, 5.612, 10.358], [7.079, 8.586, 6.015], [2.009, 3.884, 9.343], [4.397, 6.359, 8.891], [4.321, 5.8, 7.395], [6.905, 9.197, 13.199], [1.379, 8.997, 12.14], [9.194, 9.087, 10.015], [7.799, 6.148, 13.073], [0.674, 3.834, 10.292], [0.946, 1.65, 8.657], [9.309, 7.619, 9.453], [2.76, 8.645, 8.426], [6.033, 1.416, 9.977], [3.423, 1.245, 15.804], [8.089, 6.135, 5.788], [7.242, 4.876, 6.435], [5.511, 9.933, 13.11], [5.095, 2.532, 10.838], [2.677, 9.53, 12.887], [6.336, 0.711, 5.533], [3.314, 5.885, 11.258], [1.901, 5.084, 13.441], [6.229, 2.314, 7.572], [9.548, 7.468, 14.623], [3.586, 3.409, 19.318], [0.662, 1.818, 7.046], [0.393, 9.435, 6.439], [3.767, 2.085, 8.506], [6.037, 2.273, 5.974], [2.039, 2.406, 6.47], [8.977, 3.139, 8.244], [6.831, 1.205, 8.572], [8.029, 6.958, 14.526], [0.237, 0.528, 6.14], [6.647, 10.227, 7.952], [4.456, 2.57, 5.834], [3.451, 2.866, 7.089], [9.493, 0.425, 13.092], [1.895, 8.942, 5.997], [1.873, 5.861, 12.059], [9.952, 2.892, 6.961], [6.951, 3.549, 5.463], [3.434, 4.455, 7.371], [9.718, 8.455, 5.845], [8.378, 7.651, 6.38], [4.968, 4.016, 10.171], [0.667, 5.108, 11.231], [3.227, 8.516, 6.852], [-0.001, 9.657, 12.689], [1.326, 7.395, 12.177], [1.171, 2.396, 10.968], [3.613, 6.975, 6.524], [7.204, 8.377, 11.84], [5.955, 6.243, 11.077], [6.135, 9.835, 6.454], [9.749, 3.666, 9.555], [0.512, 7.299, 9.29], [10.243, 1.027, 14.403], [0.296, 9.447, 8.052], [5.799, 5.492, 6.829], [7.41, 6.774, 11.606], [1.537, 9.53, 10.528], [1.156, -0.035, 21.806], [4.991, 8.719, 21.327], [8.387, 4.88, 18.351], [-0.213, -0.031, 23.279], [0.902, 7.019, 19.677], [8.993, 1.715, 22.906], [1.155, 6.965, 21.805], [8.993, 8.713, 22.909], [2.045, 7.463, 15.707], [7.73, 2.833, 15.778], [3.653, -0.043, 19.459], [8.918, 10.33, 19.222], [5.036, 6.968, 23.285], [7.261, 6.672, 17.838], [7.848, -0.035, 23.335], [4.547, 5.187, 19.156], [2.268, 1.715, 21.523], [10.163, 5.389, 19.113], [3.311, 5.368, 17.52], [4.785, 0.568, 15.354], [-0.212, 6.968, 23.28], [7.847, 3.466, 23.333], [3.74, 8.714, 22.91], [6.404, 6.965, 21.811], [5.903, 5.122, 17.611], [10.24, 5.221, 21.322], [2.252, -0.12, 17.976], [7.516, 1.715, 21.523], [3.576, 8.808, 17.531], [8.734, 0.018, 16.436], [7.089, 3.448, 17.653], [1.155, 3.465, 21.806], [4.878, 8.704, 19.176], [7.847, 6.964, 23.336], [5.036, -0.033, 23.284], [7.516, 5.216, 21.522], [0.652, 1.421, 17.516], [4.726, 1.752, 19.226], [7.518, 8.714, 21.523], [5.036, 3.467, 23.285], [3.74, 5.214, 22.911], [3.424, 1.548, 17.458], [0.486, 3.508, 19.512], [3.74, 1.714, 22.912], [7.391, 0.024, 17.895], [6.167, 6.909, 19.621], [10.241, 8.719, 21.323], [4.99, 5.22, 21.328], [3.639, 7.059, 19.371], [-0.213, 3.466, 23.278], [2.595, 3.466, 23.333], [6.488, 8.676, 17.703], [9.271, 1.492, 11.974], [10.173, 1.613, 19.246], [6.178, 3.38, 19.614], [6.405, -0.036, 21.812], [6.183, -0.055, 19.686], [8.666, 2.195, 18.118], [0.684, 5.625, 17.467], [2.596, -0.035, 23.334], [2.272, 7.039, 17.66], [10.24, 1.72, 21.321], [2.269, 8.715, 21.519], [0.973, -0.011, 19.695], [8.992, 5.215, 22.908], [6.404, 3.466, 21.811], [4.989, 1.72, 21.327], [9.549, 1.999, 16.094], [8.965, 7.281, 18.734], [2.594, 6.965, 23.333], [10.17, 8.736, 19.276], [2.268, 5.215, 21.521], [6.096, 1.612, 17.673], [9.971, 0.601, 10.143], [2.944, 2.594, 15.129], [1.349, 2.856, 13.655], [0.549, 5.811, 15.134], [2.038, 3.527, 17.282], [3.801, 8.938, 14.983], [2.294, 0.016, 15.82], [0.22, 9.233, 15.464], [8.549, 6.559, 10.466], [0.838, 8.854, 17.671], [7.667, 6.23, 15.912], [6.332, 1.634, 14.178], [8.04, 10.324, 13.551], [6.894, 8.16, 14.442], [4.221, 10.238, 11.46]]}, "run_times": ["melt and quench of 2 cells with the learned potential PET-MAD, 64 runs (160 atoms): 2,224 to 5,007 s each on 4 vCPUs (AMD EPYC, Intel Xeon).", "r²SCAN relaxation, 128 runs (160 atoms): 94 to 841 s each on 16 vCPUs (AMD EPYC, Intel Xeon).", "HSE06 single point, 4 runs (160 atoms): 440 to 697 s each on 16 vCPUs (AMD EPYC, Intel Xeon)."]}